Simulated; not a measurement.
{"formula": "C5H10N2O6", "space_group": "P2_1", "property": "band gap", "method": {"name": "HSE06, without phonons or spin–orbit coupling, but for the values that name the coupling", "program": "dft", "known_error": "In our tests on crystals of molecules or rare-gas atoms, HSE06's gap was 2 to 4.6 eV narrower than our G₀W₀'s and 3.8 narrower than one measured band gap, though 0.3 above one edge of absorption."}, "notes": ["Coordinates of k are in the reciprocal axes of the conventional cell."], "structure": {"cell": {"a": 6.609, "b": 6.799, "c": 8.763, "beta": 93.74}, "sites": [["C", "2a", 0.0804, 0, 0.0189], ["C", "2a", 0.2662, 0.5041, 0.4568], ["C", "2a", 0.3004, 0.0525, 0.0224], ["C", "2a", 0.3207, 0.9537, 0.7432], ["C", "2a", 0.3812, 0.1003, 0.869], ["H", "2a", 0.1182, 0.4033, 0.8487], ["H", "2a", 0.1306, 0.3312, 0.2896], ["H", "2a", 0.135, 0.6706, 0.2839], ["H", "2a", 0.2357, 0.2093, 0.4526], ["H", "2a", 0.2454, 0.7993, 0.4401], ["H", "2a", 0.3547, 0.3282, 0.7213], ["H", "2a", 0.3288, 0.1776, 0.0989], ["H", "2a", 0.3389, 0.675, 0.699], ["H", "2a", 0.3867, 0.9315, 0.0765], ["H", "2a", 0.4522, 0.5892, 0.1167], ["O", "2a", 0.0334, 0.4895, 0.0967], ["O", "2a", 0.0227, 0.9614, 0.1572], ["O", "2a", 0.27, 0.0033, 0.6122], ["O", "2a", 0.3253, 0.2939, 0.8275], ["O", "2a", 0.3546, 0.5064, 0.5893], ["O", "2a", 0.3433, 0.7715, 0.7898], ["N", "2a", 0.2184, 0.3325, 0.3882], ["N", "2a", 0.2276, 0.6722, 0.3801]], "relaxed_in": "r²SCAN+rVV10", "starting_structure": "a measured one from the Crystallography Open Database"}, "values": {"band_gap_eV": 6.58, "gap_type": "direct", "valence_top_at": "zone-boundary point k = (0, 0, 0.5)", "conduction_bottom_at": "zone-boundary point k = (0, 0, 0.5)", "least_direct_gap_eV": 6.58, "band_gap_with_spin_orbit_eV": 6.58}, "ground_state": {"method": "r²SCAN+rVV10", "program": "dft", "energy_above_hull_meV_per_atom": 115, "band_gap_eV": 5.37, "magnetic_order": "none"}, "notes_on_the_results": {"notes": ["The valence bands are as high at Γ, to within 0.01 eV.", "Spin–orbit coupling doesn't change the gap in r²SCAN on this structure, and so is taken not to change HSE06's.", "The remaining notes are on the crystal's structure and ground state.", "Its volume ends 5% smaller than in the measured structure from which it began. The calculation leaves out thermal and zero-point expansion."]}, "run_times": {"this_property": ["HSE06 single point with band energies (46 atoms, 18 k-points, bands at 6 k-points): 23 s on 16 vCPUs (AMD EPYC).", "r²SCAN single point (46 atoms, 24 k-points): 17 s on 4 vCPUs (AMD EPYC).", "r²SCAN single point (46 atoms, 96 k-points): 15 s on 16 vCPUs (AMD EPYC).", "r²SCAN single point with band energies, 2 runs (46 atoms, 24 k-points): 17 s (bands at 43 k-points) and 22 s (bands at 79 k-points) on 16 vCPUs (AMD EPYC).", "r²SCAN+SOC single point with band energies (46 atoms, 24 k-points, with a search for the band edges over many further k-points): 1.9 min on 16 vCPUs (AMD EPYC).", "Together these used 51 vCPU-minutes.", "Of these, the runs added for a study of the band edges with spin–orbit coupling (methods run: r²SCAN, r²SCAN+SOC) used 45 vCPU-minutes.", "A calculation may also rest on runs that weren't added for it."]}}